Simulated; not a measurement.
{"property": "core-level binding energies and their shifts (XPS)", "surface": "bare Co(0001)", "species": "MoF6 (molybdenum hexafluoride), adsorbed whole. 3 of its F are each bonded to 1 Co of the surface.", "structure_from": "r²SCAN+rVV10 in our DFT code relaxed it, after a search with a learned potential. It's the lowest structure found in which the adsorbate stays whole, but the search also met a lower product of a reaction. In that functional it lies at -1.83 eV from the clean slab and the free adsorbate.", "series": ["Core levels after adsorption of compounds of Mo on bare Co(0001), changing the ligands", "Core levels after adsorption of the compounds MF6 on bare Co(0001), changing the central atom M", "Core levels after adsorption of MoF6 on the close-packed faces of bare metals, changing the metal", "Core levels after adsorption of MoF6 on the metals, nitrides and oxides that meet in selective deposition, changing the surface"], "slab": "The slab was cut from the bulk crystal, with 4 atomic layers. The lowest 2 are held at the bulk's places. Here its cell has 64 Co, Mo and 6 F in all, on 0.84 nm², which makes 1.19 of the added species per nm².", "definition": "A binding energy is the energy that takes one electron out of that atom's core shell, with the other electrons relaxed and the nuclei held, as in the main line of an X-ray photoelectron spectrum (XPS). It counts from the Fermi level. For a shift from a gas, the clean face's work function is added. A shift is this line less the other, so that a positive one is a higher binding energy. Its initial-state part is the change in the depth of the shell's Kohn–Sham level without a hole, and its final-state part is the rest, which is negative where the hole is better screened. Satellites, multiplets and vibrations are left out.", "method": "Plane-wave PAW DFT in VASP 6.6.1, in r²SCAN, RPBE and PBEsol, all on that one structure, with a cutoff of 450 eV, real-space projectors, Gaussian smearing of 0.15 eV, a shifted 3×3 mesh, and the Coulomb kernel cut off across the vacuum. The PAW files are Co, Mo_sv and F. Each energy is the difference of two self-consistent total energies, with and without the hole (ΔSCF). The hole is spherical and has no spin, and the rest of the core is frozen. The runs are spin-polarised, with a free moment. The electron goes to the Fermi level. Our own classical correction, for a charge and its mirror image with the calculated dipole, takes out the repulsion of the hole's periodic images. Charges are Bader's, from critic2, and count the hole's own. They're only a rough guide to a shift, since a hole makes its atom's basin swell, and the border between two atoms of one element moves easily. So a species' gain of Bader electrons overstates what the hole draws from the slab, most of all where its atom is bonded to the surface. A bond here is a distance within about 0.4 Å of the sum of two covalent radii.", "scale": "The calculation gives only differences, so each functional is made to match one measured line of each element, which no shift depends on: Mo 3d5/2 at 227.9 eV from the Fermi level in molybdenum (as given by the X-Ray Data Booklet); F 1s at 694.31 eV in HF gas (as given by Beach, 1985); Co 2p3/2 at 778.06 eV from the Fermi level in CoTe₂ (as given by Shelke et al., 2025).", "known_errors": "Our lab check was on faces of metals, clean and with atoms or small molecules. r²SCAN missed 19 measured shifts of the substrate's own top atoms by 0.07 eV on average, or 20% of their mean size (RPBE by 0.06 eV and PBEsol by 0.06 eV), and by 0.1 at most, and had the right sign in 15 of the 15 of 0.2 eV or more. It missed 34 binding energies by 0.20 eV on average, or 0.05% (RPBE by 0.26 eV and PBEsol by 0.27 eV), and by 0.7 at most. In a change of those from one species or surface to another it missed by 0.29 eV, or 23% of the changes' mean size. That met our own marks. It had no case like this one, with such a species on this sort of substrate, so these values' errors may be larger. A transition metal's own line in a compound is less sure: r²SCAN missed 6 measured shifts of Ti, Cr, Fe and Co between gases by 0.45 eV on average, or 18% (HSE06 by 0.30 eV). The scale of Mo and Co is set in a metallic crystal, and carries over to other materials less well. On such scales r²SCAN's binding energies of gases were off from measurements by -0.1 to +0.1 eV for Sn, -1.2 to -0.3 eV for Ti, -1.1 to -0.3 eV for Cr, +0.3 to +0.4 eV for Fe and +0.2 to +0.9 eV for Co (at most 0.3%), and no other element was tested. A distance between such a line and another element's has that error too, and shifts between like compounds should be surer. On the molecules by which we chose the PAW files, r²SCAN's shifts differed on average from those of all-electron PySCF, whose whole core relaxes, by 0.17 eV for Mo (3%; 4 molecules; 0.04 eV in the final-state part alone), 0.03 eV for F (3%; 8 molecules; 0.01 eV in the final-state part alone) and 0.04 eV for Co (5%; 2 molecules; 0.17 eV in the final-state part alone). In tests on Al, Cu or Ru, a line moved by 0.02 eV on average and 0.07 at most with the holes twice as far apart, at the same coverage (6 holes, in PBEsol); by 0.01 eV on average and 0.02 at most with a finer k-mesh (6 holes, in PBEsol); by 0.04 eV on average and 0.14 at most with a cutoff of 600 eV and exact projectors (6 holes, in r²SCAN). At the top of a tall species the holes' distance moved one by 0.11 eV. No thicker slab of a metal was tested. No shift of a surface species from a free molecule was checked against measurements, and such a one also has the error of the face's vacuum level. The lines are for this coverage, and include the field of the species in the other cells. In three PBEsol tests outside metals, a quarter of the coverage moved a line by 0.14 to 0.37 eV, or 14 to 27% of the species' change to the vacuum level. A line also depends on its structure: bonds 0.02 Å shorter moved one molecule's Hf 4f by 0.22 eV.", "substrate": {"about": "Its own lines are of a hole in a supercell of 36 atoms of the bulk crystal, at the slab's calculated lattice. The scales' crystals have lattices of their own, so even a pure metal's line can differ a little from the one that sets its scale.", "binding_energy_eV": {"Co 2p3/2": {"r²SCAN": 778.42, "RPBE": 778.29, "PBEsol": 778.35}}, "clean_face's_work_function_eV": {"r²SCAN": 5.01, "RPBE": 4.78, "PBEsol": 5.1}, "work_function_with_the_species_in_r²SCAN_eV": 5.88}, "lines": [{"line": "Mo 3d5/2", "atom": "Mo1", "which_is": "Mo in MoF6, bonded to 6 F", "atoms_like_it_with_itself": 1, "bond_lengths_ang": {"F": [1.83, 1.83, 1.86, 1.97, 1.97, 1.99]}, "height_over_the_clean_face's_outermost_heavy_atom_ang": 3.4, "doubt": "The atom has a moment, so its measured line is split by the hole's spin, and this is only about the mean of those parts.", "binding_energy_eV": {"r²SCAN": 229.88, "RPBE": 229.99, "PBEsol": 230.08}, "shifts": [{"from": "free MoF6's Mo bonded to 6 F", "eV": {"r²SCAN": -8.77, "RPBE": -8.14, "PBEsol": -7.73}, "initial-state_part_in_r²SCAN_eV": -3.38, "final-state_part_in_r²SCAN_eV": -5.39}], "in_r²SCAN": {"bader_charge_without_and_with_the_hole_e": [2.79, 2.4], "species'_gain_of_bader_electrons_with_the_hole": 1.31, "moment_without_and_with_the_hole_muB": [0.93, 2.09], "correction_for_the_hole's_images_already_included_eV": -0.06}}, {"line": "F 1s", "atom": "F2", "which_is": "F in MoF6, bonded to Mo, and to Co of the surface", "atoms_like_it_with_itself": 3, "bond_lengths_ang": {"Mo": [1.97], "surface Co": [2.03]}, "height_over_the_clean_face's_outermost_heavy_atom_ang": 2.1, "binding_energy_eV": {"r²SCAN": 683.96, "RPBE": 684.01, "PBEsol": 684.19}, "shifts": [{"from": "free MoF6's F bonded to Mo", "eV": {"r²SCAN": -4.17, "RPBE": -4.09, "PBEsol": -3.8}, "initial-state_part_in_r²SCAN_eV": -1.34, "final-state_part_in_r²SCAN_eV": -2.83}], "in_r²SCAN": {"bader_charge_without_and_with_the_hole_e": [-0.69, -0.03], "species'_gain_of_bader_electrons_with_the_hole": 0.68, "range_of_the_like_atoms'_initial-state_shifts_from_this_one_eV": [-0.17, 0.01], "correction_for_the_hole's_images_already_included_eV": 0.0}}, {"line": "F 1s", "atom": "F3", "which_is": "F in MoF6, bonded to Mo", "atoms_like_it_with_itself": 1, "bond_lengths_ang": {"Mo": [1.86]}, "height_over_the_clean_face's_outermost_heavy_atom_ang": 4.5, "doubt": "The hole draws much of an electron from the slab, although it lies over 4 Å above the surface. That state may be weak in a spectrum, whose main line would then lie higher.", "binding_energy_eV": {"r²SCAN": 683.08, "RPBE": 683.34, "PBEsol": 683.51}, "shifts": [{"from": "free MoF6's F bonded to Mo", "eV": {"r²SCAN": -5.05, "RPBE": -4.76, "PBEsol": -4.49}, "initial-state_part_in_r²SCAN_eV": -1.96, "final-state_part_in_r²SCAN_eV": -3.09}], "in_r²SCAN": {"bader_charge_without_and_with_the_hole_e": [-0.58, 0.03], "species'_gain_of_bader_electrons_with_the_hole": 0.85, "correction_for_the_hole's_images_already_included_eV": -0.09}}, {"line": "F 1s", "atom": "F4", "which_is": "F in MoF6, bonded to Mo", "atoms_like_it_with_itself": 2, "bond_lengths_ang": {"Mo": [1.83]}, "height_over_the_clean_face's_outermost_heavy_atom_ang": 4.2, "doubt": "The hole draws much of an electron from the slab, although it lies over 4 Å above the surface. That state may be weak in a spectrum, whose main line would then lie higher.", "binding_energy_eV": {"r²SCAN": 683.48, "RPBE": 683.73, "PBEsol": 683.88}, "shifts": [{"from": "free MoF6's F bonded to Mo", "eV": {"r²SCAN": -4.65, "RPBE": -4.37, "PBEsol": -4.11}, "initial-state_part_in_r²SCAN_eV": -1.28, "final-state_part_in_r²SCAN_eV": -3.37}], "in_r²SCAN": {"bader_charge_without_and_with_the_hole_e": [-0.56, 0.03], "species'_gain_of_bader_electrons_with_the_hole": 0.87, "correction_for_the_hole's_images_already_included_eV": -0.05}}, {"line": "Co 2p3/2", "atom": "Co5", "which_is": "surface Co bonded to 9 Co, and to F of the species", "atoms_like_it_with_itself": 3, "bond_lengths_ang": {"Co": "2.43 to 2.53", "species F": [2.03]}, "height_over_the_clean_face's_outermost_heavy_atom_ang": 0.1, "doubt": "The atom has a moment, so its measured line is split by the hole's spin, and this is only about the mean of those parts.", "binding_energy_eV": {"r²SCAN": 778.26, "RPBE": 778.12, "PBEsol": 778.18}, "shifts": [{"from": "the substrate's own line", "eV": {"r²SCAN": -0.15, "RPBE": -0.18, "PBEsol": -0.17}, "initial-state_part_in_r²SCAN_eV": -0.19, "final-state_part_in_r²SCAN_eV": 0.04}], "in_r²SCAN": {"bader_charge_without_and_with_the_hole_e": [0.19, 0.06], "moment_without_and_with_the_hole_muB": [1.88, 0.57], "correction_for_the_hole's_images_already_included_eV": 0.0}}], "agreement_of_the_functionals": {"shifts_whose_sign_they_agree_on": 5, "shifts_whose_sign_they_disagree_on": 0, "their_mean_span": "0.51 eV, or 11% of the shifts' mean size"}, "clean_face's_top_atoms'_binding_energies_in_r²SCAN_eV": ["Co bonded to 9 Co, 0.0 Å deep: 778.28", "Co bonded to 12 Co, 1.9 Å deep: 778.47"], "structure": {"about": "In Å, with z along the outward normal. The atoms with lines are numbered, and the rest of the species and the slab's nearest atoms follow.", "cell_ang": [[9.853, 0.0, 0.0], [-4.927, 8.533, 0.0], [0.0, 0.0, 21.0]], "atoms": ["Mo1 0.00 0.00 0.00", "F2 -0.08 -1.49 -1.29", "F3 -1.28 -0.74 1.13", "F4 -0.12 1.64 0.81", "Co5 -0.03 -1.48 -3.32", "F 1.36 -0.92 0.80", "F -1.33 0.68 -1.29", "F 1.31 0.76 -1.30", "Co 1.24 0.72 -3.31", "Co -1.29 0.72 -3.32", "Co -0.03 -2.84 -5.33", "Co 1.19 -0.71 -5.29", "Co -1.25 -0.72 -5.29", "Co 1.21 -3.58 -3.43", "Co -1.26 -3.59 -3.43", "Co 2.46 -1.45 -3.43", "Co -2.52 -1.45 -3.42", "Co 3.69 0.70 -3.43", "Co -2.48 -5.69 -3.43", "Co 6.12 0.70 -3.43", "Co 2.43 -5.69 -3.43", "Co -0.03 2.86 -3.43", "Co 2.43 -2.86 -5.34", "Co -0.03 1.40 -5.29", "Co -2.50 -2.86 -5.35"]}, "run_times": ["the ground state of a slab in VASP, in PBEsol and then RPBE and then r²SCAN (71 atoms): 8,310 s on 16 vCPUs (AMD EPYC).", "a core hole of a slab in VASP, in PBEsol and then RPBE and then r²SCAN, 5 runs (71 atoms): 6,521 to 8,437 s each on 16 vCPUs (AMD EPYC)."]}